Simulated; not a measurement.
{"material": "amorphous SiO₂/largely crystalline HfO₂ with an oxide layer of 75% P and 25% Pa", "family": "dipole layers between amorphous silica and largely crystalline hafnia", "design": {"dopant": "P", "codopant": "Pa", "share": 25}, "added_cations_1e14_per_cm2": {"P": 5.44, "Pa": 1.81}, "method": "Learned potentials made this structure. NEP89 quenched the two films, and PET-MAD relaxed them, and then, with every mass set to 25 u, melted the middle of the stack at 5000 K, held it at 3200 K for 4.5 ps, cooled it to 1400 K in 9 ps and then to 100 K, and relaxed it. r²SCAN at 500 eV (PAW, Γ point, dipole correction) then relaxed it for up to 12 steps, towards 0.12 eV/Å. Atoms tagged 0 stayed where the potentials put them, and those tagged 2 moved as one body. The undoped stacks' and crystalline oxides' values were calculated beforehand in the DFT code, with the same PAW files. A threshold shift is the vacuum step of a blank, which is the same stack with a layer of HfO₂, less this stack's. In trials with P alone, no chain of bonds joined the silica to the hafnia in 3 of 16 cells. The shift of such a cell is that of two separate faces with the oxide between them, and not of a bonded gate stack.", "check_against_measurements": "This method missed its check: for six elements, differences between mean shifts were 0.32 V off, where 0.25 was allowed and predicting no change gives 0.44. That supports a large change's direction, and not its size. The other quantities are unchecked. No measured shift was compared for P. No measured shift was compared for Pa.", "limits": "There is no silicon channel, gate metal or fixed charge, and the layer was put at the interface by hand. The potentials have no explicit long-range electrostatics. PET-MAD's energies favour large dipoles more than r²SCAN's do, so it probably exaggerates differences between layers. The slab's free faces can set its gap. The melt's height is fixed by an assumed volume for each oxide, which the added thickness mostly repeats.", "note": "This is one small glass. Its step scatters from glass to glass by 0.6 to 1.2 V, depending on the layer, so only the mean of many is a prediction. A state's shares are as the DFT code divides it among the atoms, and another division would give other shares.", "zero_of_the_shifts": "The blank only adds HfO₂ to HfO₂, which should shift nothing, yet its vacuum step lies 0.26 ± 0.05 V from that of the stack with no layer, for an unknown cause. So the zero of these shifts is unsure by about that much, and those from the blank were mostly more negative than the measured ones.", "threshold_shift_of_all_cells_V": {"mean": -0.594, "standard_error": 0.094, "cells": 126, "mean_from_the_stack_with_no_layer": -0.326}, "r2SCAN": {"vacuum_step_hafnia_less_silica_eV": -0.872, "slab_gap_eV": 1.834, "highest_filled_state_shares": {"O": 0.96, "Si": 0.0, "Hf": 0.04, "Pa": 0.0, "P": 0.0}, "lowest_empty_state_shares": {"O": 0.1, "Si": 0.0, "Hf": 0.0, "Pa": 0.9, "P": 0.0}, "threshold_shift_V": -0.55, "largest_force_left_eV_per_angstrom": 0.097, "dopants": {"P": {"effective_coordination_number": 3.91, "oxygen_bond_angstrom": 1.541, "share_of_its_oxygens_on_Si": 0.17, "share_of_its_oxygens_on_Hf": 0.43}, "Pa": {"effective_coordination_number": 5.19, "oxygen_bond_angstrom": 2.199, "share_of_its_oxygens_on_Si": 0.27, "share_of_its_oxygens_on_Hf": 0.09}}, "Si_O_Si_bridges": 44, "oxygens_on_one_Si": 8, "O_O_bonds": 0}, "structure_from_the_learned_potentials": {"cell_angstrom": [10.5, 10.5, 30.0], "elements": "O O Si O O O O O O Si Si O Si Si Si O O O Si O O O Si O O O Si Si O O Si O O O Si O Si O O Si O O O O O Si O Si O Si Si O O Si Si Si O O O O O Si O O O O Si Si O O O O Hf Hf O Hf O O Hf O Hf O O Hf Hf O Hf O Hf O O O O O O Hf O O O O O Hf O Hf O O Hf Hf O O Hf O O O O O O O O O Hf O O O O Hf O O Hf Hf Hf O O Hf O Hf Hf O O O O O Hf O O O O O O O O Pa O Pa P O O O P P O O P O O O P O O O O P", "tags": "1000010001111101010001000001111010010001110111011001110010010001001010101112121211112221212222111111221111212121222121221211221211112222222211221111111111111111111111111111", "positions_angstrom": [[5.252, 4.647, 10.068], [2.27, 1.735, 8.326], [4.449, 5.534, 6.128], [8.019, 7.15, 5.136], [8.524, 3.012, 6.36], [10.063, 5.601, 10.226], [5.318, 6.712, 5.388], [0.569, 9.319, 8.576], [6.514, 10.289, 7.626], [2.988, 0.805, 9.48], [2.6, 4.551, 12.054], [5.803, 8.716, 9.677], [1.868, 1.45, 12.241], [4.195, 10.302, 13.048], [6.81, 8.898, 8.443], [0.429, 1.549, 13.017], [5.598, 1.404, 5.763], [8.321, 8.99, 9.016], [6.651, 0.181, 6.028], [6.735, 7.722, 7.334], [9.37, 0.597, 7.779], [5.165, 1.004, 12.637], [8.494, 4.187, 7.473], [1.124, 5.967, 8.251], [9.398, 8.479, 6.827], [2.342, 7.92, 7.105], [1.857, 1.486, 6.738], [9.82, 3.965, 10.061], [4.482, 1.249, 10.065], [1.463, 5.055, 13.078], [7.537, 3.554, 12.181], [7.057, 4.287, 8.173], [5.153, 3.637, 14.656], [2.818, 5.676, 6.034], [5.484, 4.293, 8.518], [2.676, 4.046, 15.094], [4.62, 2.615, 6.261], [8.17, 0.663, 5.591], [8.886, 5.684, 7.057], [5.73, 8.475, 11.267], [4.399, 9.177, 11.899], [5.485, 6.923, 11.441], [1.88, 10.378, 6.506], [4.134, 4.942, 12.44], [2.58, 2.918, 12.106], [1.127, 5.328, 9.74], [4.791, 5.529, 7.724], [1.242, 4.766, 14.668], [7.015, 0.475, 10.772], [1.972, 9.331, 7.74], [1.638, 6.504, 6.785], [8.816, 3.438, 11.185], [2.707, 0.39, 13.19], [5.395, 5.344, 11.521], [9.27, 1.555, 6.456], [6.573, 7.714, 5.714], [2.404, 5.529, 10.711], [0.367, 1.914, 6.179], [4.869, 4.063, 5.528], [6.346, 2.8, 11.4], [4.868, 2.918, 7.862], [9.285, 6.987, 6.174], [3.149, 9.836, 8.732], [6.796, 5.016, 12.35], [9.59, 3.572, 8.501], [6.321, 9.27, 5.241], [5.688, 1.364, 11.154], [9.541, 9.507, 8.083], [1.971, 0.801, 10.752], [3.066, 2.214, 5.941], [0.932, 3.677, 10.061], [0.346, 6.641, 5.783], [4.781, 9.903, 20.642], [7.113, 2.976, 18.267], [9.962, 5.454, 21.148], [3.08, 0.655, 23.327], [6.65, 0.249, 21.145], [8.33, 9.746, 22.848], [6.81, 6.863, 19.432], [6.579, 7.341, 24.862], [10.23, 6.656, 19.562], [8.623, 6.121, 15.291], [7.369, 3.933, 16.481], [3.661, 2.113, 18.612], [10.08, 5.902, 23.338], [3.076, 4.528, 24.812], [8.333, 3.238, 24.435], [7.921, 4.626, 19.227], [4.831, 8.489, 24.432], [9.773, 8.056, 16.405], [1.331, 7.018, 23.046], [4.829, 1.773, 23.041], [4.83, 7.02, 23.044], [3.078, 9.778, 24.795], [5.9, 8.494, 19.802], [8.299, 10.38, 20.102], [3.61, 8.275, 16.159], [3.208, 8.609, 20.281], [1.344, 10.008, 16.474], [0.798, 7.926, 20.572], [10.078, 7.34, 24.861], [3.08, 5.901, 23.338], [1.67, 7.484, 18.138], [1.4, 4.054, 20.845], [10.351, 2.904, 20.782], [10.018, 0.157, 21.171], [6.579, 5.905, 23.335], [1.321, 9.805, 20.69], [10.084, 2.088, 24.855], [8.575, 7.821, 19.773], [8.33, 8.492, 24.433], [1.217, 6.205, 15.389], [8.335, 4.497, 22.855], [1.334, 1.772, 23.036], [1.326, 9.744, 22.848], [8.232, 1.837, 19.506], [6.582, 9.784, 24.804], [6.491, 5.881, 21.185], [4.835, 9.745, 22.849], [10.085, 4.53, 24.812], [2.984, 6.773, 19.588], [3.08, 2.085, 24.862], [4.792, 5.991, 19.205], [0.076, 3.641, 14.887], [4.826, 4.494, 22.856], [4.829, 3.237, 24.437], [1.42, 5.339, 19.354], [6.58, 4.531, 24.806], [5.043, 4.405, 20.715], [8.494, 3.685, 20.917], [1.414, 7.952, 16.352], [4.578, 0.511, 19.023], [8.329, 7.021, 23.044], [10.082, 0.653, 23.328], [6.58, 2.091, 24.858], [1.33, 8.488, 24.433], [6.58, 0.655, 23.33], [3.082, 7.338, 24.864], [10.079, 9.782, 24.803], [8.331, 1.772, 23.042], [3.165, 3.179, 20.278], [2.959, 0.442, 21.221], [1.333, 3.237, 24.434], [1.33, 4.493, 22.853], [4.572, 5.158, 16.4], [10.184, 1.321, 16.689], [7.791, 9.951, 18.109], [1.823, 1.492, 18.009], [7.995, 0.047, 15.605], [0.268, 10.263, 18.747], [6.53, 1.353, 17.113], [9.445, 1.794, 14.52], [5.3, 3.356, 18.864], [6.575, 5.318, 15.282], [8.041, 10.233, 11.784], [9.728, 5.952, 17.648], [4.703, 9.726, 14.474], [7.459, 6.91, 17.259], [4.951, 8.66, 15.575], [4.067, 3.858, 15.727], [8.148, 0.61, 13.058], [7.994, 3.226, 13.695], [0.744, 0.521, 17.48], [3.136, 5.634, 21.266], [6.551, 3.212, 21.183], [3.937, 2.679, 16.663], [7.133, 10.478, 16.837], [5.701, 7.464, 14.999], [9.35, 9.921, 11.222], [7.078, 8.965, 12.091], [5.874, 9.428, 16.6], [8.924, 6.796, 16.668]]}, "structure_after_r2SCAN": {"cell_angstrom": [10.5, 10.5, 30.0], "elements": "O O Si O O O O O O Si Si O Si Si Si O O O Si O O O Si O O O Si Si O O Si O O O Si O Si O O Si O O O O O Si O Si O Si Si O O Si Si Si O O O O O Si O O O O Si Si O O O O Hf Hf O Hf O O Hf O Hf O O Hf Hf O Hf O Hf O O O O O O Hf O O O O O Hf O Hf O O Hf Hf O O Hf O O O O O O O O O Hf O O O O Hf O O Hf Hf Hf O O Hf O Hf Hf O O O O O Hf O O O O O O O O Pa O Pa P O O O P P O O P O O O P O O O O P", "tags": "1000010001111101010001000001111010010001110111011001110010010001001010101112121211112221212222111111221111212121222121221211221211112222222211221111111111111111111111111111", "positions_angstrom": [[5.244, 4.579, 10.076], [2.27, 1.735, 8.326], [4.449, 5.534, 6.128], [8.019, 7.15, 5.136], [8.524, 3.012, 6.36], [10.071, 5.6, 10.217], [5.318, 6.712, 5.388], [0.569, 9.319, 8.576], [6.514, 10.289, 7.626], [3.001, 0.792, 9.467], [2.594, 4.439, 11.944], [5.787, 8.668, 9.646], [1.924, 1.356, 12.213], [4.265, 10.209, 12.985], [6.81, 8.898, 8.443], [0.482, 1.412, 12.979], [5.598, 1.404, 5.763], [8.32, 8.98, 9.005], [6.651, 0.181, 6.028], [6.735, 7.722, 7.334], [9.37, 0.597, 7.779], [5.277, 0.869, 12.554], [8.494, 4.187, 7.473], [1.124, 5.967, 8.251], [9.398, 8.479, 6.827], [2.342, 7.92, 7.105], [1.857, 1.486, 6.738], [9.827, 3.97, 10.06], [4.51, 1.215, 10.024], [1.353, 4.812, 12.902], [7.546, 3.473, 12.173], [7.057, 4.287, 8.173], [5.197, 3.378, 14.381], [2.818, 5.676, 6.034], [5.484, 4.293, 8.518], [2.679, 3.734, 14.81], [4.62, 2.615, 6.261], [8.17, 0.663, 5.591], [8.886, 5.684, 7.057], [5.716, 8.394, 11.225], [4.373, 9.084, 11.825], [5.543, 6.84, 11.418], [1.88, 10.378, 6.506], [4.088, 4.902, 12.416], [2.656, 2.807, 11.994], [1.131, 5.326, 9.73], [4.791, 5.529, 7.724], [1.242, 4.502, 14.498], [7.082, 0.405, 10.66], [1.972, 9.331, 7.74], [1.638, 6.504, 6.785], [8.848, 3.436, 11.201], [2.808, 0.347, 13.17], [5.377, 5.274, 11.529], [9.27, 1.555, 6.456], [6.573, 7.714, 5.714], [2.44, 5.499, 10.653], [0.367, 1.914, 6.179], [4.869, 4.063, 5.528], [6.406, 2.717, 11.329], [4.868, 2.918, 7.862], [9.285, 6.987, 6.174], [3.149, 9.836, 8.732], [6.758, 4.906, 12.381], [9.59, 3.572, 8.501], [6.321, 9.27, 5.241], [5.746, 1.287, 11.074], [9.541, 9.507, 8.083], [1.989, 0.706, 10.729], [3.066, 2.214, 5.941], [0.937, 3.671, 10.053], [0.346, 6.641, 5.783], [4.706, 9.61, 20.43], [7.062, 2.665, 18.353], [9.99, 4.914, 21.0], [3.023, 0.164, 23.097], [6.531, -0.015, 20.995], [8.273, 9.256, 22.618], [6.761, 6.593, 19.259], [6.522, 6.851, 24.632], [10.103, 6.04, 19.355], [8.624, 5.827, 15.091], [7.258, 3.716, 16.499], [3.692, 1.827, 18.288], [10.023, 5.412, 23.108], [3.019, 4.038, 24.582], [8.276, 2.747, 24.205], [8.274, 4.224, 19.071], [4.774, 7.999, 24.203], [9.795, 7.778, 16.185], [1.274, 6.528, 22.816], [4.772, 1.283, 22.812], [4.773, 6.53, 22.814], [3.021, 9.288, 24.565], [6.127, 8.341, 19.67], [8.132, 9.875, 19.97], [3.652, 8.046, 15.886], [3.26, 8.226, 20.045], [1.438, 9.774, 16.142], [0.881, 7.351, 20.164], [10.021, 6.85, 24.631], [3.023, 5.411, 23.109], [1.855, 7.119, 17.764], [1.429, 3.607, 20.602], [10.447, 2.368, 20.577], [9.94, -0.436, 20.901], [6.522, 5.414, 23.106], [1.276, 9.308, 20.439], [10.027, 1.598, 24.625], [8.601, 7.363, 19.606], [8.273, 8.002, 24.203], [1.263, 5.939, 15.188], [8.278, 4.006, 22.626], [1.277, 1.282, 22.806], [1.268, 9.254, 22.618], [8.252, 1.353, 19.4], [6.525, 9.294, 24.575], [6.449, 5.5, 20.931], [4.778, 9.255, 22.619], [10.028, 4.04, 24.583], [2.838, 6.43, 19.372], [3.023, 1.594, 24.632], [4.746, 5.782, 19.031], [0.064, 3.409, 14.811], [4.768, 4.004, 22.626], [4.772, 2.747, 24.207], [1.354, 4.876, 19.079], [6.523, 4.041, 24.577], [4.935, 4.112, 20.405], [8.63, 3.156, 20.75], [1.485, 7.702, 16.068], [4.525, 0.212, 18.805], [8.272, 6.531, 22.814], [10.025, 0.163, 23.099], [6.523, 1.601, 24.628], [1.273, 7.998, 24.203], [6.523, 0.165, 23.1], [3.025, 6.848, 24.634], [10.022, 9.292, 24.574], [8.274, 1.282, 22.812], [3.179, 2.755, 20.028], [2.862, 0.005, 20.998], [1.276, 2.747, 24.204], [1.273, 4.003, 22.623], [4.547, 4.832, 16.139], [10.195, 0.957, 16.473], [7.901, 9.598, 17.891], [1.842, 1.329, 17.635], [7.925, -0.061, 15.451], [0.566, 9.92, 18.483], [6.527, 1.053, 17.148], [9.443, 1.602, 14.454], [5.163, 3.233, 18.494], [6.599, 5.021, 15.184], [8.062, 10.131, 11.685], [9.797, 5.629, 17.358], [4.85, 9.558, 14.343], [7.506, 6.596, 17.079], [5.024, 8.423, 15.387], [4.085, 3.532, 15.427], [8.209, 0.562, 12.924], [7.991, 3.119, 13.685], [0.866, 0.23, 17.209], [3.063, 5.182, 21.02], [6.554, 2.878, 20.508], [3.974, 2.309, 16.3], [7.144, 10.222, 16.73], [5.782, 7.222, 14.837], [9.372, 9.741, 11.182], [7.062, 8.922, 12.035], [5.914, 9.152, 16.48], [8.965, 6.516, 16.45]]}, "run_times": ["melt and quench of 2 cells with the learned potential PET-MAD, 64 runs (172 atoms): 2,131 to 17,304 s each on 4 vCPUs (AMD EPYC, Intel Xeon).", "r²SCAN relaxation, 128 runs (172 atoms): 285 to 2,963 s each on 16 vCPUs (AMD EPYC, Intel Xeon).", "HSE06 single point, 4 runs (172 atoms): 396 to 627 s each on 16 vCPUs (AMD EPYC)."]}